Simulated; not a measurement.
{"formula": "Cu2InAlSe4", "space_group": "I-4", "property": "second-order optical susceptibility", "method": {"name": "r²SCAN perturbation theory to third order, for the electrons at low frequency with the ions held", "program": "The DFT code, with our own scripts for the figures over directions", "known_error": "The error of these figures isn't known, since our tests against measurement counted no such run."}, "notes": ["The response has local fields but no excitons, and keeps r²SCAN's own gap, which is about 0.7 eV on its k-mesh, though a mesh can miss the band edges.", "Where copper's 3d shell is filled, it lies too high in r²SCAN, which tends to make the gap far too narrow, so the electrons' response may be several times too large.", "The remaining notes are on the crystal's structure and ground state.", "r²SCAN puts Cu's and Ag's filled d levels too high, so such a compound's gap is typically 0.6 to 1.1 eV too narrow, and can close."], "caution": "Some of these results are doubtful; see the notes after them.", "values": {"powder_d_pm_per_V": null, "largest_d_with_pump_and_harmonic_polarised_alike_pm_per_V": null}, "structure": {"cell": {"a": 5.697, "c": 11.362}, "sites": [["Cu", "2a", 0, 0, 0], ["Cu", "2c", 0, 0.5, 0.25], ["In", "2b", 0, 0, 0.5], ["Al", "2d", 0, 0.5, 0.75], ["Se", "8g", 0.2337, 0.2369, 0.8681]], "relaxed_in": "r²SCAN", "starting_structure": "a calculated one from the Materials Project"}, "ground_state": {"method": "r²SCAN", "program": "dft", "energy_above_hull_meV_per_atom": 4, "magnetic_order": "none"}, "notes_on_the_results": {"notes": ["This run failed a check, so its figures are only in these notes, as calculated, and aren't given as values. In r²SCAN the least direct gap is only 0.69 eV, which is too small for us to rely on a response of third order.", "d = χ⁽²⁾/2 in pm/V, with x, y and z along a, b and c: d₃₁ = −29.6, d₁₄ = −21.9, and symmetry gives the rest.", "Kurtz and Perry's root mean square over orientations, as for a powder, is 31.1 pm/V. With the pump and its harmonic polarised alike, d reaches 42.5 pm/V, at θ = 55° from z and φ = 18° from x.", "The electrons' refractive index at low frequency is 2.931 for light polarised across c and 2.914 along it. Miller's ratio, the powder's d over the cube of the mean susceptibility of 7.56, is 0.072 pm/V. The run bounds its own numerical error at 1.19 pm/V in an entry of d."]}, "run_times": {"this_property": ["r²SCAN DFPT Raman tensors and χ⁽²⁾ with their ground state (8 atoms, 4×4×4 k-mesh, 1,200-point k-mesh for the field's response in a reduced basis): 95 min on 32 vCPUs (Intel Xeon)."]}}